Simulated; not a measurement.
{"formula": "FeRh2Zn", "space_group": "Fm-3m", "property": "relaxed structure and formation energy", "method": {"name": "r²SCAN", "program": "dft", "known_error": "On magnetic metals in our tests, it missed measured formation enthalpies by 0.08 eV per atom and volumes by 2% on average. Its competing phases and elements may have used any of our builds. Put on one zero, their energies agreed within 0.13 meV per atom in nine of ten, but about one magnetic run in fifty ended in another state."}, "notes": ["A learned potential took the relaxation's first steps, and DFT finished it. No distortion of lower symmetry was looked for, except any that an order of spins or orbitals brings, so the crystal may be unstable against one.", "The hull is built from a list of measured and predicted phases of these elements, in the same method. Most of those were relaxed by a learned potential and then loosely by DFT, which in a few left the potential's cell as it was.", "In our tests the cohesive energies of 22 transition metals missed by 0.4 eV per atom on average, and a compound carries its elements' errors in proportion.", "The states at the Fermi level are averaged over about 0.1 eV.", "The formation energy is relative to ferromagnetic bcc Fe, fcc Rh and hcp Zn.", "Our list of phases has no other structure of this formula, so none was compared.", "The relaxed crystal is itself among the listed phases, one from the Materials Project.", "r²SCAN puts the magnetic metals Cr, Fe and Co too low in energy beside many of their compounds, so one that has been made can seem unstable, most of all where that element is among its competing phases. In our tests, the formation energies of CoSb, Co₂P, Zr₂Co, HfCo₂, FeGe, FeSi and Cr₃Si lay about 0.1 to 0.2 eV per atom above measured ones, but those of Pt's alloys with Cr or Fe (CrPt₃, FePt, FePt₃ and Fe₃Pt) lay about as far below.", "r²SCAN can give a metal moments that are too large, or that the real one lacks, and can choose the wrong order."], "values": {"formation_energy_eV_per_atom": -0.398, "energy_above_hull_meV_per_atom": 0, "cohesive_energy_eV_per_atom": 4.65, "band_gap_eV": 0.0, "states_at_fermi_level_per_eV_per_atom": 0.37, "unenhanced_sommerfeld_coefficient_mJ_per_K2_per_mol_of_atoms": 0.88, "density_g_per_cm3": 10.24, "volume_Å3_per_atom": 13.25, "magnetic_order": "ferromagnetic", "kind_of_order_is_decided_in_this_method": true, "net_moment_μB_per_formula_unit": 4.41, "dimensions_of_bonding": 3, "is_polar": false, "nearest_neighbours_Å": {"Fe–Rh": 2.58, "Rh–Zn": 2.58}, "neighbours": {"Fe": "8 Rh at 2.58 Å and 6 Zn at 2.98 Å", "Rh": "4 Zn at 2.58 Å, 4 Fe at 2.58 Å and 6 Rh at 2.98 Å", "Zn": "8 Rh at 2.58 Å and 6 Fe at 2.98 Å"}, "lowest_mixture_of_other_formulas": [{"formula": "Fe3Rh4Zn", "space_group": "R-3m", "share_of_atoms": 0.667, "formation_energy_eV_per_atom": -0.339, "structure_is_by_analogy": true}, {"formula": "RhZn", "space_group": "Pm-3m", "share_of_atoms": 0.333, "formation_energy_eV_per_atom": -0.436, "structure_is_from": "the Materials Project"}], "energy_above_that_mixture_meV_per_atom": -27}, "structure": {"cell": {"a": 5.963}, "sites": [["Fe", "4a", 0, 0, 0], ["Rh", "8c", 0.25, 0.25, 0.25], ["Zn", "4b", 0.5, 0.5, 0.5]], "relaxed_in": "r²SCAN", "before_relaxation": {"source": "a calculated one from the Open Quantum Materials Database", "space_group": "Fm-3m", "cell": {"a": 6.013}, "sites": [["Fe", "4a", 0, 0, 0], ["Rh", "8c", 0.25, 0.25, 0.25], ["Zn", "4b", 0.5, 0.5, 0.5]]}}, "run_times": {"relaxation_and_ground_state": ["The learned potential PET-OMat, first guess at the structure, which DFT may not use (4 atoms): 7 s on 4 vCPUs (AMD EPYC).", "r²SCAN single point, 10 runs: from 5 s (4 atoms, 6×6×6 k-mesh, spin-polarised) to 28 s (16 atoms, 216 k-points, spin-polarised, light settings) on 4 vCPUs (AMD EPYC), summing to 1.7 min.", "r²SCAN single point (16 atoms, 256 k-points, spin-polarised, light settings): 8 s on 16 vCPUs (AMD EPYC).", "r²SCAN relaxation (4 atoms, 9×9×9 k-mesh, spin-polarised, 4 steps): 9 s on 4 vCPUs (AMD EPYC).", "r²SCAN relaxation, 2 runs (spin-polarised, 4 steps): 9 s (8 atoms, 392 k-points) and 10 s (4 atoms, 16×16×16 k-mesh) on 16 vCPUs (AMD EPYC).", "r²SCAN single point with band energies (4 atoms, 16×16×16 k-mesh, bands at 145 k-points, spin-polarised): 17 s on 4 vCPUs (AMD EPYC).", "Together these used 16 vCPU-minutes."]}}